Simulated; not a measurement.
{"title": "A matched pair for the selective deposition of Mo: MoO₂(acac)₂, with no inhibitor, on Mo(110) and on AlN", "precursor": "MoO₂(acac)₂ [bis(acetylacetonato)dioxomolybdenum]", "co-reactant": "H₂ [hydrogen]", "series": ["Selective deposition: each precursor, with no inhibitor, on two surfaces. The first is bare Mo(110), and the second is AlN(0001), with NH₂ on three in four of the top Al atoms and NH₃ on the rest", "Selective deposition: MoO₂(acac)₂ [bis(acetylacetonato)dioxomolybdenum], with no inhibitor, on two surfaces. The first is bare Mo(110), and the second is each member in turn"], "method": "Plane-wave PAW DFT, on periodic slabs. Learned potentials quenched any glass and proposed the poses and paths, and r²SCAN+rVV10 refined the lowest, so it gives the structures, bond lengths and charges. The other functionals' energies are single points on those structures, with hybrids only where the slab has a gap. A lower pose or path may exist, and only a few sorts of first reaction were searched.", "known_errors": "Such calculations failed our test of whether they predict a measured selectivity. A kinetic rule, which we fixed beforehand, turned their energies into a call of growth on one surface, on the other, or with no selectivity. It was right for 22 of 50 published cases (44%), where always saying “no selectivity” is right for 25. Of the 25 selective cases it got 6 and had 3 backwards, and it called 9 of the other 25 selective. Where all the functionals agreed it was right for 19 of 38. On 24 further cases it got 11, as does that same guess. This tests the slabs, the energies and that rule together, and says nothing of any one energy's accuracy. The simpler comparisons of rates that are given here weren't tested themselves, and neither they nor the methods' agreement should be read as a forecast of whether or where a film grows. Each surface is one small, ideal patch, which is taken to stay as it is. A rate is that of the most reactive site that was found, however scarce, so a face with few such sites can seem as reactive as one with many. Steps, grain boundaries, dirt, later reactions, the precursor's decomposition in the gas and the growth of nuclei are left out, so a ratio of first steps' rates isn't a film's selectivity. This method's transition states missed our check against measurements: r²SCAN+rVV10 put 18 of 19, mostly of small molecules on silicon and metals, lower against the gas than experiments do, and was off by 0.38 eV on average (76% of their mean size, or 3.7 decades in a rate at 250 °C), and rev-vdW-DF2 by 0.30 eV (59%). A second check judged r²SCAN+rVV10's mean errors by pass marks that we fixed beforehand. Its measurements are mostly of small molecules, and its desorptions mostly of weakly bound ones, near 200 K. The 55 free-energy barriers to desorption from metals were 22% off, mostly too high, which passes, but is no better than guessing one value for all (rev-vdW-DF2 was 30% off, mostly too low, and misses). Without Au and Ag r²SCAN+rVV10's error is 32%, which would miss. The 31 on bare oxides and graphite were 18% off, which passes (rev-vdW-DF2 was 29% off, and misses). The 20 prefactors of desorption were 1.5 decades off, mostly too high, which only just passes, but is no better than guessing one value for all. The 16 free-energy barriers to a first reaction on metals were 26% off, mostly too low, which misses (rev-vdW-DF2 was 26% off, mostly too low, and misses). The 14 free-energy barriers to a layer's decomposition on metals were 51% off, mostly too high, which misses, and is no better than guessing one value for all (rev-vdW-DF2 was 50% off, and misses). The worst was four times too high, in a perfect layer that left its fragments no free site, and 3 more layers gave no value. The 10 chances that a precursor reacts at a collision were 4.2 decades off, too high in 8, which misses, and is no better than guessing one value for all (rev-vdW-DF2 was 4.0 decades off, too high in 8, and misses). About half of those references are our estimates from the dose that saturates a face, whereas the calculation is for its best site. The 12 chances that H₂ or CH₄ reacts at a collision with a metal were 1.6 decades off, too high in 12, which passes (rev-vdW-DF2 was 1.0 decades off, too high in 10, and passes). The 43 full layers' densities were 27% off, which misses. On metals the outcome was right for 42 of 43 molecules that react on heating, and 18 of 27 that leave whole, which misses. Another 5 of its slowest cases hadn't ended. No rate was checked for a precursor of Mo, Ru or Hf, on a native oxide, or for any precursor on a layer.", "definitions": "Energies are electronic ones, in eV, with no zero-point term. A binding energy, a top and a reaction energy count from the surface and the molecule apart, and are negative where they lie lower. A reaction's top is its highest saddle, or what stands in for one, and its products may lie higher still. Its barrier is that top above the whole molecule's bound state, as it's given. No barrier was searched between that state and the gas or a path's start, so the desorption barrier is taken as the binding's size. A reaction's values are those of the site where its path was followed, and its product may lie lower at another. A table of the fastest reaction's rates takes each method's own fastest at each temperature. A star marks what is bound to the surface, and ·H a molecule or ligand that has taken up a hydrogen.", "rates": {"about": "Rates are by transition-state theory, from each named method's energies on r²SCAN+rVV10's structures, with a value for each temperature. The spread is the range of the methods' logarithms. rev-vdW-DF2 and optB88-vdW are close kin, so their agreement shows little. Gases are ideal, with their translation, rigid rotation, symmetry number and spin. Calculated vibrations are r²SCAN+rVV10's harmonic ones, of the whole molecule and of the surface's light atoms that it engages. A small imaginary one counts as real, and any under 50 cm⁻¹ is raised to that. Estimated vibrations come from a rule of ours, which turns a gas's rigid motions into soft vibrations and is fitted to calculated ones, so their prefactors are only typical ones. On 919 calculated states, most of them outside that fit, it misses the free energy's thermal part by 12% on average (about 13-fold in a rate at 280 °C), and by far more with bulky ligands, so it's shifted to match a like calculated state where there is one. Where H₂ meets a precursor's fragment, the estimate for a top or an added product is instead the median of the like calculated ones, which misses those by 7% on average. Every site is taken to cover 0.2 nm², to match the calculated one, to ignore its neighbours and to trap each molecule that strikes it while it's empty. Desorption follows from that by detailed balance. “At once” marks a constant over kT/h, about 10¹³ s⁻¹, where this theory fails and no spread is given. A reaction's rate is how fast an unreacted site is converted for good, if that were its only reaction. A product can fall back until its by-product leaves, or until a further step uses it up, which is assumed to take a second. Only the time that a site spends unreacted is counted, so a rate can exceed that step's. An H atom that splits off an arriving molecule on a metal is assumed not to return. The rate includes the wait for a molecule, so it can't exceed the collisions, and methods that all reach that limit may still differ on the barrier. Tunnelling, other conformers and a weakly bound molecule's free gliding are left out, so the spread isn't the whole error. These are single steps on an ideal face, and not rates of growth.", "celsius": [150, 250, 350], "pressures_Pa": {"precursor": 10, "co-reactant": 100}}, "surfaces": {"Mo(110)": {"is": "bare Mo(110)", "work_function_eV": {"r²SCAN+rVV10": 4.75}}, "AlN": {"is": "AlN(0001), with NH₂ on three in four of the top Al atoms and NH₃ on the rest", "note": "The slab is undoped, so the field of the crystal's spontaneous polarisation isn't screened by carriers. Its lowest empty level lies at its back, which narrows its gap and can take an adsorbate's electron.", "slab's_band_edges_from_the_vacuum_eV": {"r²SCAN+rVV10": {"highest_filled": -5.23, "lowest_empty": -2.34}, "HSE06-D3(BJ)": {"highest_filled": -5.87, "lowest_empty": -2.4}}}}, "precursor_on_the_clean_surfaces": {"Mo(110)": {"cell": "1.54 nm², 88 atoms before the gas, 3×3 k-points and 540 eV", "doubts": ["Some of these results are doubtful; see the notes after them."], "whole_molecule": {"held_by": "3 bonds between its Mo and the face's Mo, 7 bonds between its O and the face's Mo and 4 bonds between its C and the face's Mo", "shortest_distances_Å": {"its Mo to the face's Mo": 2.65, "its O to the face's Mo": 2.0, "its C to the face's Mo": 2.25}, "its_most_stretched_bond": "Mo–O, by 22%", "bader_charge_of_the_bound_molecule_e": -2.66, "binding_energy_eV": {"r²SCAN+rVV10": -6.31, "rev-vdW-DF2": -5.73, "optB88-vdW": -5.69, "spread": "0.62 eV (10%)"}, "vibrations": "calculated", "desorption": {"log10_prefactor_per_second_at_250_C": 22.5, "log10_rate_constant_per_second": {"r²SCAN+rVV10": [-52.9, -38.5, -28.7], "rev-vdW-DF2": [-46.1, -32.9, -24.1], "optB88-vdW": [-45.5, -32.5, -23.7], "spread": [7.4, 6.0, 5.0]}}}, "fastest_reaction_by_r²SCAN+rVV10_at_250_C": {"equation": "MoO₂(acac)₂ → C₁₀H₁₃MoO₆* + H*, by C–H scission", "doubts": ["Some of these results are doubtful; see the notes after them."], "sort": "scission of one of its C–H bonds", "lengths_at_its_top_Å": {"C–H, parting": 1.47}, "bader_charge_of_the_gas's_atoms_at_its_end_e": -3.12, "barrier_eV": "Its top lies below the bound state that is given.", "top_eV": {"r²SCAN+rVV10": -6.53, "rev-vdW-DF2": -5.83, "optB88-vdW": -5.74, "spread": "0.79 eV (12%)"}, "reaction_energy_eV": {"r²SCAN+rVV10": -7.45, "rev-vdW-DF2": -6.67, "optB88-vdW": -6.62, "spread": "0.83 eV (11%)"}, "vibrations": "calculated", "notes_on_the_results": {"doubts": ["Its reaction energy is that of a lower form of the product, to which no way was calculated."]}}, "log10_rate_of_the_fastest_reaction_per_site_per_second": {"r²SCAN+rVV10": [4.2, 4.1, 4.1], "rev-vdW-DF2": [4.2, 4.1, 4.1], "optB88-vdW": [4.2, 4.1, 4.1], "spread": [0.0, 0.0, 0.0]}, "other_reactions": [{"equation": "MoO₂(acac)₂ → MoO(acac)₂* + O*", "doubts": ["Some of these results are doubtful; see the notes after them."], "r²SCAN+rVV10": {"top_eV": -6.34, "reaction_energy_eV": -7.48}, "notes_on_the_results": {"doubts": ["Another proposed path, which might be lower, came to nothing in DFT.", "Its top has no imaginary vibration among the atoms that were moved, so it's very flat, or needs more of the face to move.", "One of its bonds parts where no saddle was located, so its saddle is that of another stage.", "In its product's settled form a further bond (Mo–O) is 33% longer than in the gas, and so has all but parted.", "Its reaction energy is that of a lower form of the product, to which no way was calculated."]}}], "notes_on_the_results": {"doubts": ["The bound molecule has a bond far longer than in the gas (Mo–O, by 22%), so it's only loosely called whole.", "One of its paths starts from a minimum at about -6.7 eV in r²SCAN+rVV10, which lies below the bound molecule but wasn't counted as whole. A molecule that settles there is held more firmly, and may face higher barriers, than is given."]}}, "AlN": {"cell": "1.00 nm², 144 atoms before the gas, 1×1 k-points and 540 eV", "doubts": ["Some of these results are doubtful; see the notes after them."], "whole_molecule": {"held_by": "3 hydrogen bonds between its O and the face's H", "shortest_distances_Å": {"its O to the face's H": 2.17}, "bader_charge_of_the_bound_molecule_e": -0.02, "binding_energy_eV": {"r²SCAN+rVV10": -1.03, "rev-vdW-DF2": -0.9, "optB88-vdW": -1.22, "HSE06-D3(BJ)": -1.09, "ωB97M-V": -1.11, "spread": "0.32 eV (31%)"}, "vibrations": "calculated", "desorption": {"log10_prefactor_per_second_at_250_C": 19.1, "log10_rate_constant_per_second": {"r²SCAN+rVV10": [8.0, 10.2, 11.6], "rev-vdW-DF2": [9.6, 11.4, 12.6], "optB88-vdW": [5.7, 8.3, 10.0], "HSE06-D3(BJ)": [7.3, 9.6, 11.1], "ωB97M-V": [7.0, 9.3, 10.9], "spread": [3.9, 3.1, 2.6]}}}, "fastest_reaction_by_r²SCAN+rVV10_at_250_C": {"equation": "N–H* + MoO₂(acac)₂ → N–MoO(OH)(acac)₂*", "doubts": ["Some of these results are doubtful; see the notes after them."], "sort": "addition of the face's N–H to its oxo ligand", "lengths_at_its_top_Å": {"N–H, parting": 1.45, "H–O, forming": 1.09, "Mo–N, forming": 1.96}, "bader_charge_of_the_gas's_atoms_at_its_end_e": -0.84, "barrier_eV": {"r²SCAN+rVV10": 1.24, "rev-vdW-DF2": 1.29, "optB88-vdW": 1.28, "HSE06-D3(BJ)": 1.24, "ωB97M-V": 1.49, "spread": "0.25 eV (20%)"}, "top_eV": {"r²SCAN+rVV10": 0.21, "rev-vdW-DF2": 0.4, "optB88-vdW": 0.06, "HSE06-D3(BJ)": 0.15, "ωB97M-V": 0.37, "spread": "0.34 eV (162%)"}, "reaction_energy_eV": {"r²SCAN+rVV10": -0.89, "rev-vdW-DF2": -0.68, "optB88-vdW": -1.04, "HSE06-D3(BJ)": -1.06, "ωB97M-V": -0.93, "spread": "0.38 eV (43%)"}, "vibrations": "calculated and estimated", "log10_prefactor_per_second_at_250_C": 12.3, "notes_on_the_results": {"doubts": ["By r²SCAN+rVV10 at 250 °C its product mostly falls back, so its rate rests on the assumed further step, and would be higher if that is quicker.", "On its path the molecule comes near its periodic image, so the values include that contact.", "Its reaction energy is that of a lower form of the product, to which no way was calculated."]}}, "log10_rate_of_the_fastest_reaction_per_site_per_second": {"r²SCAN+rVV10": [-6.4, -8.0, -9.3], "rev-vdW-DF2": [-8.8, -10.1, -11.0], "optB88-vdW": [-4.7, -6.6, -8.1], "HSE06-D3(BJ)": [-5.5, -6.4, -8.0], "ωB97M-V": [-8.1, -7.8, -9.1], "spread": [4.1, 3.7, 3.0]}, "other_reactions": [{"equation": "N–H* + MoO₂(acac)₂ → N–MoO₂(acac)* + Hacac", "doubts": ["Some of these results are doubtful; see the notes after them."], "r²SCAN+rVV10": {"top_eV": 0.9, "reaction_energy_with_the_by_product_in_the_gas_eV": 0.08, "the_same_with_the_product_settled_to_a_lower_form_which_the_rates_do_not_use_eV": -0.03}, "notes_on_the_results": {"doubts": ["Its saddle is DFT's version of a proposed path's top, and wasn't joined to the reactants and the product, so a higher one may lie on the way."]}}], "notes_on_the_results": {"doubts": ["The bound molecule comes within 2.6 Å of its periodic image, so its energy includes that contact.", "D3's coefficients for Mo switch near these structures, by a step of about 0.14 eV for each such atom, so HSE06-D3(BJ)'s values are less sure."]}}}, "co_reactant_on_the_clean_surface": {"Mo(110)": {"cell": "1.12 nm², 64 atoms before the gas, 3×3 k-points and 510 eV", "whole_molecule": {"held_by": "2 bonds between its H and the face's Mo", "shortest_distances_Å": {"its H to the face's Mo": 1.88}, "its_most_stretched_bond": "H–H, by 17%", "bader_charge_of_the_bound_molecule_e": -0.17, "binding_energy_eV": {"r²SCAN+rVV10": -0.5, "rev-vdW-DF2": -0.4, "optB88-vdW": -0.35, "spread": "0.15 eV (30%)"}, "vibrations": "calculated", "desorption": {"log10_prefactor_per_second_at_250_C": 14.5, "log10_rate_constant_per_second": {"r²SCAN+rVV10": [9.2, 10.2, 10.9], "rev-vdW-DF2": [10.3, 11.1, 11.7], "optB88-vdW": [10.9, 11.6, 12.1], "spread": [1.7, 1.4, 1.2]}}}, "fastest_reaction_by_r²SCAN+rVV10_at_250_C": {"equation": "H₂ → H* + H*", "sort": "scission of its H–H bond", "lengths_at_its_top_Å": {"H–H, parting": 1.06}, "bader_charge_of_the_gas's_atoms_at_its_end_e": -0.98, "barrier_eV": {"r²SCAN+rVV10": 0.05, "rev-vdW-DF2": 0.07, "optB88-vdW": 0.08, "spread": "0.03 eV"}, "top_eV": {"r²SCAN+rVV10": -0.45, "rev-vdW-DF2": -0.34, "optB88-vdW": -0.27, "spread": "0.18 eV (40%)"}, "reaction_energy_eV": {"r²SCAN+rVV10": -1.62, "rev-vdW-DF2": -1.41, "optB88-vdW": -1.33, "spread": "0.29 eV (18%)"}, "vibrations": "calculated"}, "log10_rate_of_the_fastest_reaction_per_site_per_second": {"r²SCAN+rVV10": [6.3, 6.2, 6.2], "rev-vdW-DF2": [6.3, 6.2, 6.1], "optB88-vdW": [6.2, 6.2, 6.1], "spread": [0.1, 0.0, 0.1]}}}, "co_reactant_on_what_the_precursor_leaves_at_250_C": {"AlN": {"the_fragment": "It's the product of N–H* + MoO₂(acac)₂ → N–MoO(OH)(acac)₂*. The fragment is taken as given. By r²SCAN+rVV10 at 250 °C and 10 Pa it forms at 10^-5.5 s⁻¹ for each site, and falls back at 10^2.5 s⁻¹. That first reaction has doubts of its own. ·H₂ marks a ligand that has taken up two hydrogens. An atom that is called the face's may be the fragment's.", "cell": "1.00 nm², 175 atoms before the gas, 1×1 k-points and 540 eV", "doubts": ["Some of these results are doubtful; see the notes after them."], "whole_molecule": {"held_by": "no bond or hydrogen bond, going by distances", "shortest_distances_Å": {"its H to the face's O": 2.46}, "bader_charge_of_the_bound_molecule_e": 0.0, "binding_energy_eV": {"r²SCAN+rVV10": -0.11, "rev-vdW-DF2": -0.11, "optB88-vdW": -0.15, "HSE06-D3(BJ)": -0.12, "spread": "0.04 eV (36%)"}, "vibrations": "calculated", "desorption": {"log10_rate_constant_per_second": {"r²SCAN+rVV10": ["at once", "at once", "at once"], "rev-vdW-DF2": ["at once", "at once", "at once"], "optB88-vdW": [12.7, 12.8, 12.9], "HSE06-D3(BJ)": ["at once", "at once", "at once"]}}}, "fastest_reaction_by_r²SCAN+rVV10_at_250_C": {"equation": "MoO(OH)(acac)₂* + H₂ → MoHO(OH)(acac)* + Hacac", "doubts": ["Its top is the highest structure on the lowest way through all that DFT's search calculated, and may be no true saddle.", "Some of these results are doubtful; see the notes after them."], "sort": "transfer of its hydrogen to the fragment's acac", "lengths_at_its_top_Å": {"H–H, parting": 0.76, "H–O, forming": 2.08, "Mo–H, forming": 2.53}, "barrier_eV": {"r²SCAN+rVV10": 1.2, "rev-vdW-DF2": 1.16, "optB88-vdW": 1.18, "HSE06-D3(BJ)": 1.1, "spread": "0.10 eV (8%)"}, "top_eV": {"r²SCAN+rVV10": 1.08, "rev-vdW-DF2": 1.05, "optB88-vdW": 1.03, "HSE06-D3(BJ)": 0.97, "ωB97M-V": 1.05, "spread": "0.11 eV (10%)"}, "reaction_energy_with_the_by_product_in_the_gas_eV": {"r²SCAN+rVV10": 1.12, "rev-vdW-DF2": 1.02, "optB88-vdW": 1.33, "HSE06-D3(BJ)": 0.87, "ωB97M-V": 0.99, "spread": "0.46 eV (41%)"}, "desorption_barrier_of_the_by_product_eV": {"r²SCAN+rVV10": 0.94, "rev-vdW-DF2": 0.81, "optB88-vdW": 1.1, "HSE06-D3(BJ)": 0.9, "ωB97M-V": 1.05, "spread": "0.29 eV (31%)"}, "vibrations": "calculated and estimated", "log10_prefactor_per_second_at_250_C": 12.3, "notes_on_the_results": {"doubts": ["An approximate top stands in for its transition state, so its rate is rough.", "Its top has no imaginary vibration among the atoms that were moved, so it's very flat, or needs more of the face to move."]}}, "log10_rate_of_the_fastest_reaction_per_site_per_second": {"r²SCAN+rVV10": [-8.8, -6.2, -4.4], "rev-vdW-DF2": [-8.4, -5.9, -4.1], "optB88-vdW": [-8.4, -5.7, -4.0], "HSE06-D3(BJ)": [-7.5, -5.1, -3.5], "spread": [1.3, 1.1, 0.9]}, "other_reactions": [{"equation": "MoO(OH)(acac)₂* + H₂ → MoHO(acac)₂* + H₂O", "r²SCAN+rVV10": {"top_eV": 1.67, "reaction_energy_with_the_by_product_in_the_gas_eV": 0.83}}, {"equation": "MoO(OH)(acac)₂* + H₂ → (MoO(OH)(acac)₂·H₂)*, with its H–H bond parted", "r²SCAN+rVV10": {"top_eV": 1.8, "reaction_energy_eV": 0.61}, "notes_on_the_results": {"doubts": ["At 250 °C its product mostly falls back."]}}], "notes_on_the_results": {"doubts": ["D3's coefficients for Mo switch near these structures, by a step of about 0.13 eV for each such atom, so HSE06-D3(BJ)'s values are less sure."]}}}, "comparison": {"about": "These are calculated steps on ideal slabs, and no forecast of whether or where a film grows, even where the methods agree. A rule that we built on such steps called 22 of 50 published cases of selective deposition rightly (44%), where always saying “no selectivity” gets 25. What follows comes from the same states as the rates above. The precursor's uptake is how often an empty site gains it for at least a second. Where the bound molecule stays that long, every collision is assumed to count, less any that a calculated saddle before that state turns back. Otherwise it's the collisions times the chance of its likeliest reaction that leaves its central atom there. It has a range where a product can fall back or carry that atom off, or where the whole molecule, if it ignored its neighbours, would fill most sites but leaves within a second, as the further step that uses that state up takes a second or no time. Where r²SCAN+rVV10 has a by-product leave within that second, its calculated exit is the further step, and gives no range.", "log10_of_the_precursor's_uptake_on_Mo(110)_over_that_on_AlN": {"r²SCAN+rVV10": [10.6, "9.6 to 12.2", "9.2 to 13.4"], "rev-vdW-DF2": [13.0, "11.4 to 14.2", "10.7 to 15.1"], "optB88-vdW": [8.8, "8.2 to 10.7", "8.0 to 12.2"], "spread": [4.2, 3.5, 2.9]}, "at_250_C": "By r²SCAN+rVV10, on Mo(110) the precursor binds by 6.3 eV and stays, and is assumed to be taken up at every collision, which is an upper limit, as any barrier on its way in is left out. On Mo(110) its bound state already has a bond far longer than in the gas, and so is partly reacted. On AlN the precursor is taken up by reacting (N–H* + MoO₂(acac)₂ → N–MoO(OH)(acac)₂*), at about 10^-8 s⁻¹, or at about 10^-6 s⁻¹ if that product, which can fall back, is used up at once. On AlN part of that reaction's way has no calculated top, so the rate may be too high. Its calculated uptake is at least tenfold faster on Mo(110) by all 3 methods."}, "run_times": {"about": "Measured hours of all the calculations that this pair draws on, most of which other records share. A card is a GPU.", "programs": ["dft", "dft", "PET-MAD-S 1.6.0", "simple-dftd3 1.7"], "r²SCAN+rVV10": {"core_hours": 1188.93}, "rev-vdW-DF2": {"core_hours": 98.62}, "optB88-vdW": {"core_hours": 102.24}, "HSE06-D3(BJ)": {"core_hours": 32.13}, "ωB97M-V": {"core_hours": 89.95, "card_hours": 0.01}, "searches, and other runs": {"core_hours": 482.54, "card_hours": 0.24}}}